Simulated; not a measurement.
{"formula": "PdTeSe4", "space_group": "C2/m", "property": "electric field gradients and quadrupole couplings", "method": {"name": "r²SCAN+rVV10", "program": "dft", "known_error": "In our tests on 74 crystals, 83 quadrupole couplings of various elements lay typically 10% from the measured ones, and within 25% four times in five, though small ones can be far off."}, "notes": ["The gradients are for atoms at rest. Vzz is the tensor's principal value of largest size. A site's number counts its element's sites in the structure's order.", "Spin–orbit coupling is left out, which can move the gradients at and beside Te. In our tests it moved some heavy elements' by next to nothing, and Bi's in Bi₂Se₃ by over half."], "caution": "Some of these results are doubtful; see the notes after them.", "values": {"sites": {"Pd": {"Vzz_1e21_V_per_m2": null}, "Te": {"Vzz_1e21_V_per_m2": -102, "asymmetry": 0.1}, "Se1": {"Vzz_1e21_V_per_m2": 31.0, "asymmetry": 0.35, "Vzz_axis": "along a (towards a neighbouring Se)"}, "Se2": {"Vzz_1e21_V_per_m2": 37.3, "asymmetry": 0.17, "Vzz_axis": "along a (towards a neighbouring Se)"}}}, "structure": {"cell": {"a": 11.629, "b": 3.756, "c": 8.367, "beta": 125.11}, "sites": [["Pd", "2a", 0, 0, 0], ["Te", "2d", 0, 0.5, 0.5], ["Se", "4i", 0.1527, 0, 0.8008], ["Se", "4i", 0.3529, 0, 0.7804]], "relaxed_in": "r²SCAN+rVV10", "starting_structure": "a calculated one from the Alexandria database"}, "ground_state": {"method": "r²SCAN+rVV10", "program": "dft", "energy_above_hull_meV_per_atom": 57, "magnetic_order": "none"}, "notes_on_the_results": {"notes": ["In 10²¹ V/m², Vzz comes out as +1.89 (asymmetry 0.23) at Pd. That isn't given as a value, since it's what is left of large parts that cancel, on which our codes have disagreed.", "By Löwdin's projections, Se1's p orbital along the axis of Vzz holds 1.15 electrons, and the two across it 1.50 each on average; Se2's p orbital along the axis of Vzz holds 1.10 electrons, and the two across it 1.56 each on average. These counts move charge from anions to cations, so they compare only between sites with like neighbours, and to about 0.03 electron. In our tests such counts followed large changes of a gradient, but not always those of about 10%.", "At Te, a coarser mesh of k-points may change the gradient by up to a quarter, or by 0.04 × 10²¹ V/m² where it is small."]}, "run_times": {"this_property": ["r²SCAN+rVV10 single point with electric field gradients, 2 runs (6 atoms): 16 s (1,344 k-points) and 29 s (2,700 k-points) on 16 vCPUs (AMD EPYC).", "r²SCAN+rVV10 single point (6 atoms, 540 k-points): 11 s on 16 vCPUs (AMD EPYC).", "Together these used 15 vCPU-minutes."]}}